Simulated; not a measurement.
{"formula": "CuAuSi2", "space_group": "P2/m", "property": "optical response and colour of a metal", "method": {"name": "r²SCAN", "program": "dft", "known_error": "In our tests on 21 metals, its reflectance near 633 nm missed the measured one by 4 percentage points in the median, but by 19 to 28 in copper, TiN and AuAl₂, and in an earlier test by 38 in VN."}, "notes": ["The spectrum is that of independent particles, without local fields or spin–orbit coupling. The free electrons' damping isn't calculated, but taken as 0.1 eV. The transitions between bands are smeared by 0.1 eV, and their lifetimes, which would smooth peaks and dips, are left out.", "A reflectance is a flat surface's at normal incidence, and the colour is that of its mirror reflection in daylight. They and ε are means over polarisations. The film is free-standing and has that mean ε, and the sunlight is AM1.5G. The sphere is far smaller than the wavelength, and a value for a range is a mean over photon energy. The dip is the lowest clear local minimum from 390 to 750 nm, and its place is only rough.", "r²SCAN puts the filled d bands of Cu and Au too high, so any transitions from them begin too low, in a true metal by some tenths of an eV.", "The lowest plasmon is taken as the first energy at which ε₁ rises through zero with an ε₂ under 2, or under 5 if that zero is sharp. The strongest peak of energy loss can lie far higher. Over 8 eV ε₁ often grazes zero, so the plasmon can be many eV wide, and another zero could have counted. Its energy hasn't been tested against measurement."], "values": {"unscreened_plasma_energy_of_free_electrons_eV": 4.66, "least_unscreened_plasma_energy_over_polarisations_eV": 3.72, "polarisation_of_plasmon_and_onset": "in the direction in which the crystal conducts best", "lowest_plasmon_eV": 16.52, "interband_onset_eV": null, "reflectance_percent": {"450 nm": 49, "550 nm": 44, "633 nm": 44, "650 nm": 44}, "permittivity_at_633_nm": {"ε1": 4.5, "ε2": 15}, "dip_in_reflectance": {"wavelength_nm": 540, "reflectance_percent": 44}, "interband_ε2": {"0.5 eV": 8.5, "0.75 eV": 12, "1 eV": 17, "1.25 eV": 21, "1.5 eV": 18, "2 eV": 15, "3 eV": 15, "5 eV": 8.8}, "colour_CIELAB": {"L*": 72, "a*": 2, "b*": -5, "C*": 5}, "sunlight_absorbed_by_an_opaque_piece_percent": 51, "daylight_through_a_10_nm_film_percent": 30, "width_of_hyperbolic_range_eV": 0.0, "absorption_of_a_small_sphere_in_water_um2_per_um3": {"400 to 700 nm": 12, "700 to 1350 nm": 6.6}, "mean_interband_ε2_from_800_to_2500_nm": 16}, "structure": {"cell": {"a": 3.913, "b": 4.099, "c": 4.448, "beta": 105.36}, "sites": [["Cu", "1a", 0, 0, 0], ["Au", "1g", 0.5, 0, 0.5], ["Si", "2n", 0.313, 0.5, 0.1676]], "relaxed_in": "r²SCAN", "starting_structure": "a calculated one from the Alexandria database"}, "ground_state": {"method": "r²SCAN", "program": "dft", "energy_above_hull_meV_per_atom": 48, "magnetic_order": "none"}, "notes_on_the_results": {"notes": ["The free electrons' plasma energy is 4.66 eV (5.4 along b, 4.7 at 31° from c and 3.7 at 15° from a). The plasmon is given for light polarised in the direction in which the crystal conducts best. That polarisation's ε₁ first rises through zero at 1.00 eV, but with an ε₂ of 26 that is too damped to count as a plasmon. The lowest zero that is sharp, or has little loss, is the plasmon at 16.52 eV.", "Up to 8 eV, the mean ε₂ of the transitions between bands has local peaks of 21 at 1.2 eV and 17 at 2.7 eV. For light polarised in the direction in which the crystal conducts best, the ε₂ of the transitions between bands is already over 1 at 0.3 eV, the lowest energy that is looked at, so no onset is given. A clear window, in which it stays under 1 just above the plasmon, is looked for only where the plasmon lies under 5 eV.", "At 633 nm, by axis, ε is 1.8 + 16i at 27° from c, 2.4 + 23i along b and 9.3 + 6.4i at 12° from a. Depending on the polarisation, the reflectance runs from 29 to 54%, a contrast of 25 points.", "Between 0.5 and 5 eV, a small sphere of it in water absorbs with its most prominent peak at 0.86 eV, where its cross-section for each volume is 7.4 μm² per μm³ and ε is −2.8 + 6.4i for the polarisation that absorbs most. By 5 eV that cross-section has risen further, to 61. The sphere's plasmon needs ε₁ near −3.5 and a small ε₂.", "From 2.68 eV to 3.89 eV, ε₁ is negative for one polarisation and positive for another, and that is the widest of several such stretches. But to count as hyperbolic it has to be larger in size than ε₂ in both, and no such range is 0.05 eV wide. Within that stretch it comes nearest at 3.00 eV, where ε is −3.5 + 17i along b and 8.4 + 16i at 30° from c."]}, "run_times": {"this_property": ["r²SCAN single point with independent-particle optics (4 atoms, 864 k-points, 432-point k-mesh for the optics, 46 bands, k·p interpolation between the k-points): 34 s on 4 vCPUs (AMD EPYC)."]}}